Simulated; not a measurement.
{"formula": "La3Pd4Zn4", "space_group": "C2/m", "property": "plasma frequency and Fermi velocity", "method": {"name": "r²SCAN", "program": "The DFT code and BoltzTraP2 26.3.1", "known_error": "In our tests on 28 metals, its plasma frequencies missed the measured ones by 13% in the median and were mostly too high, most of all in the magnets Fe and FeSn, at 1.7 and 2.6 times the measured."}, "notes": ["BoltzTraP2 interpolated the bands from 1897 irreducible k-points. The sums over the Fermi surface are at 300 K, without spin–orbit coupling. The plasma frequency is Drude's, unscreened. All electrons are taken to have one mean free path λ, which isn't calculated. Correlations that make electrons heavier are left out."], "caution": "The crystal's structure or ground state is in some doubt; see the notes after the results.", "values": {"plasma_frequency_eV": 3.81, "rms_fermi_velocity_1e5_m_per_s": 4.44, "resistivity_times_mean_free_path_1e-16_ohm_m2": 16.0, "lowest_plasma_frequency_eV": 3.22, "highest_plasma_frequency_eV": 4.35, "resistivity_times_mean_free_path_along_best_axis_1e-16_ohm_m2": 12.6, "resistivity_times_mean_free_path_along_worst_axis_1e-16_ohm_m2": 22.6}, "structure": {"cell": {"a": 26.993, "b": 4.028, "c": 4.334, "beta": 96.97}, "sites": [["La", "2a", 0, 0, 0], ["La", "4i", 0.1475, 0, 0.6685], ["Pd", "4i", 0.306, 0, 0.7903], ["Pd", "4i", 0.4494, 0, 0.4138], ["Zn", "4i", 0.2516, 0, 0.2492], ["Zn", "4i", 0.4014, 0, 0.8762]], "relaxed_in": "r²SCAN", "starting_structure": "a calculated one from the Alexandria database"}, "ground_state": {"method": "r²SCAN", "program": "dft", "energy_above_hull_meV_per_atom": 39, "magnetic_order": "none"}, "notes_on_the_results": {"notes": ["The plasma frequency is 4.35 eV at 2° from c, 3.77 along b and 3.22 at 2° from the normal to the bc plane, with a root mean square of 3.81. On their own k-mesh, these sums have 0.60 states per eV and atom at the Fermi level.", "The resistivity times λ is 12.6 × 10⁻¹⁶ Ω m² along c, 15.5 along b and 22.6 normal to the bc plane, with a harmonic mean of 16.0.", "The remaining notes are on the crystal's structure and ground state.", "The crystal lies 39 meV per atom above another structure of this formula, one from the Materials Project in space group Immm."]}, "run_times": {"this_property": ["r²SCAN single point with band energies, 8 runs (11 atoms, 200 k-points): from 18 s (bands at 95 k-points) to 1.8 min (bands at 320 k-points) on 16 vCPUs (Intel Xeon), summing to 7.1 min.", "BoltzTraP2, band interpolation and Boltzmann transport, 4 runs (11 atoms, 10 bands): from 4 s (95 irreducible k-points) to 18 s (1,897 irreducible k-points) on 4 vCPUs (Intel Xeon), summing to 33 s.", "Together these used 1.9 vCPU-hours."]}}